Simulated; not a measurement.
{"subject": "Segregation of Re to the coincidence interface of Ru(0001) with bcc Ta(110)", "series": ["Guests at the coincidence interface of Ru(0001) with bcc Ta(110), in which the guest changes", "Re at the interfaces of Ru (hcp), in which the other material or the faces that meet changes"], "method": "Plane-wave PAW r²SCAN, at a cutoff of 450 eV, with no spin–orbit coupling, zero-point energy or entropy. The periodic cell has 124 sites and one guest for every 0.76 nm² of the interface, 8.1 Å from its images. Its size is fixed, and its second interface, whose atoms are held, is 15.1 Å away across the Ru. The learned potential PET-MAD proposed forms at the interface from 27 starts. r²SCAN relaxed 7 of those forms, mostly the likeliest to be lowest. The perfect crystal, in a cell of 96 sites, was searched likewise. The starts had the guest both on sites and in holes, and an atom that it replaces goes to the perfect crystal. A guest beside a vacancy wasn't tried, and a large one may lie lower there. Nor was it tried on the sites of the Ta or inside that, where it may lie lower. Relaxations ran to 0.015 eV/Å, looser than the program's default, on 5 k-points with a Gaussian smearing of 0.25 eV. Each energy is a single point on 31 k-points, at a smearing of 0.15 eV, with a search for lower electronic states, extrapolated to no smearing. In those the program solves a few k-points and interpolates to the rest, which isn't its default, and the search's trials take a coarser mesh. The other cells' meshes are about as dense. The other methods are such single points on r²SCAN's lowest structures, scaled to their own volume of Ru: PBEsol (360 eV, lengths × 0.9954) and RPBE (360 eV, lengths × 1.0116). Neighbours are an element's atoms up to 1.25 times as far as its nearest. A segregation energy is a form's energy less that of the guest's lowest form in the perfect crystal, so a negative one means that the interface binds it. Whether the guest would dissolve or precipitate isn't tested.", "known_errors": "In our tests on 6 cases at interfaces, twice the area moved the lowest segregation energy by 0.04 eV on average (8% of the mean size, and at most 0.11 eV), and the change in the work of separation by 0.07 eV on average (8% of the mean size, and at most 0.18 eV). Harder searches on other potentials found a form over 0.05 eV lower, in the bulk or at the interface, in none of 20 random cases, and on the faces in 4 of 20. None of those tests had a compound wire or SiO2. ", "lab_check": "Too few measurements could be compared to pass or fail our segregation energies at interfaces. Against the only one, a loosely measured enthalpy at Al's interface with Al₂O₃, r²SCAN bound the guest too weakly, by 57% of the measured size.", "clean_interface": {"method": "r²SCAN", "surface_cells_of_wire_and_partner": [6, 5], "angle_between_their_shortest_lattice_vectors_deg": 19.5, "wire_strain_percent": 0, "partner_principal_strains_percent": [0.2, -1.8], "wire_thickness_A": 15.1, "partner_thickness_A": 9.4, "wire_atoms_in_a_full_layer": 12, "wire_atoms_added_at_the_interface": 0, "wires_outer_layers": [{"atoms": 12, "spacing_from_the_partners_first_layer_A": 2.3}], "pairs_across_the_interface": {"Ru-Ta": {"shortest_A": 2.49, "within_3.79_A": {"pairs_per_nm2": 57.9, "mean_A": 3.06}}}, "work_of_separation_J_m2": 5.22, "work_of_parting_one_layer_within_the_wire_J_m2": 4.83, "found_by": "learned potentials' searches over translations and the number of the wire's atoms, with the lowest forms relaxed in r²SCAN. The orientation and termination were chosen, and the interface was kept sharp."}, "in_the_perfect_crystal": [{"form": "in place of Ru", "r²SCAN": {"site_without_the_guest": {"neighbours": "12 Ru at a mean 2.67 Å", "Voronoi_volume_A3": 13.5}, "guest_to_neighbours_A": {"Ru": [2.64, 2.64, 2.64, 2.64, 2.64, 2.64, 2.71, 2.71, 2.71, 2.71, 2.71, 2.71]}, "guest_Voronoi_volume_A3": 13.5, "largest_move_of_the_host_A": 0.01, "guest_Bader_charge_e": 0.35}}], "at_the_interface": [{"form": "in place of Ru, 3.3 Å from the plane", "such_places_per_nm2": 2.63, "r²SCAN": {"site_without_the_guest": {"neighbours": "12 Ru at a mean 2.67 Å", "Voronoi_volume_A3": 13.5}, "guest_to_neighbours_A": {"Ru": [2.62, 2.63, 2.63, 2.64, 2.65, 2.67, 2.69, 2.7, 2.7, 2.7, 2.72, 2.73]}, "guest_Voronoi_volume_A3": 13.5, "largest_move_of_the_host_A": 0.03, "guest_Bader_charge_e": 0.37, "segregation_energy_eV": -0.05}}, {"form": "in place of Ru, 3.3 Å from the plane", "such_places_per_nm2": 2.63, "r²SCAN": {"site_without_the_guest": {"neighbours": "12 Ru at a mean 2.67 Å", "Voronoi_volume_A3": 13.5}, "guest_to_neighbours_A": {"Ru": [2.62, 2.62, 2.63, 2.64, 2.66, 2.68, 2.68, 2.7, 2.7, 2.7, 2.72, 2.73]}, "guest_Voronoi_volume_A3": 13.5, "largest_move_of_the_host_A": 0.02, "guest_Bader_charge_e": 0.37, "segregation_energy_eV": -0.05}}, {"form": "in place of Ru, 3.3 Å from the plane", "such_places_per_nm2": 2.63, "r²SCAN": {"site_without_the_guest": {"neighbours": "12 Ru at a mean 2.67 Å", "Voronoi_volume_A3": 13.5}, "guest_to_neighbours_A": {"Ru": [2.6, 2.63, 2.63, 2.64, 2.68, 2.68, 2.7, 2.7, 2.7, 2.7, 2.71, 2.72]}, "guest_Voronoi_volume_A3": 13.5, "largest_move_of_the_host_A": 0.02, "guest_Bader_charge_e": 0.37, "segregation_energy_eV": -0.02}}, {"form": "in place of Ru, 3.3 Å from the plane", "such_places_per_nm2": 2.63, "r²SCAN": {"site_without_the_guest": {"neighbours": "12 Ru at a mean 2.67 Å", "Voronoi_volume_A3": 13.5}, "guest_to_neighbours_A": {"Ru": [2.6, 2.62, 2.62, 2.63, 2.63, 2.68, 2.69, 2.69, 2.7, 2.73, 2.74, 2.74]}, "guest_Voronoi_volume_A3": 13.5, "largest_move_of_the_host_A": 0.02, "guest_Bader_charge_e": 0.37, "segregation_energy_eV": -0.02}}, {"form": "in place of Ru, 3.3 Å from the plane", "such_places_per_nm2": 2.63, "r²SCAN": {"site_without_the_guest": {"neighbours": "12 Ru at a mean 2.67 Å", "Voronoi_volume_A3": 13.5}, "guest_to_neighbours_A": {"Ru": [2.62, 2.63, 2.63, 2.63, 2.65, 2.67, 2.68, 2.69, 2.69, 2.71, 2.73, 2.74]}, "guest_Voronoi_volume_A3": 13.5, "largest_move_of_the_host_A": 0.04, "guest_Bader_charge_e": 0.36, "segregation_energy_eV": 0.02}}, {"form": "in place of Ru, 3.3 Å from the plane (the tightest site)", "such_places_per_nm2": 2.63, "r²SCAN": {"site_without_the_guest": {"neighbours": "12 Ru at a mean 2.67 Å", "Voronoi_volume_A3": 13.4}, "guest_to_neighbours_A": {"Ru": [2.62, 2.63, 2.63, 2.63, 2.64, 2.66, 2.68, 2.69, 2.69, 2.73, 2.73, 2.73]}, "guest_Voronoi_volume_A3": 13.5, "largest_move_of_the_host_A": 0.02, "guest_Bader_charge_e": 0.36, "segregation_energy_eV": 0.02}}, {"form": "in place of Ru, 1.1 Å from the plane (the roomiest site)", "such_places_per_nm2": 2.63, "r²SCAN": {"site_without_the_guest": {"neighbours": "1 Ta at a mean 2.49 Å and 9 Ru at a mean 2.70 Å", "Voronoi_volume_A3": 14.6}, "guest_to_neighbours_A": {"Ta": [2.57], "Ru": [2.59, 2.6, 2.62, 2.65, 2.69, 2.72, 2.74, 2.8, 2.8]}, "guest_Voronoi_volume_A3": 14.6, "largest_move_of_the_host_A": 0.03, "guest_Bader_charge_e": 0.0, "segregation_energy_eV": 0.26}}], "lowest_form": {"segregation_energy_eV": {"r²SCAN": -0.05, "PBEsol": -0.06, "RPBE": -0.05}, "agreement": "In PBEsol the interface binds the guest. In r²SCAN and RPBE the value is within 0.05 eV of zero. They span 0.01 eV, or 17% of the largest."}, "structure": {"about": "The lowest form at the interface, relaxed in r²SCAN, in Å, from the guest outwards. The interface is normal to z.", "cell": [[-4.056, 7.026, 0.0], [-6.76, -7.026, 0.0], [-0.544, -0.341, 24.447]], "atoms": "Re 0.00 0.00 0.00; Ru 0.01 1.55 -2.12; Ru 1.32 -0.74 2.14; Ru -1.34 -0.80 -2.12; Ru 1.36 -0.79 -2.11; Ru -1.31 -0.86 2.14; Ru 0.06 1.62 2.12; Ru -1.34 2.33 -0.02; Ru -2.70 -0.02 -0.01; Ru 1.33 -2.35 -0.01; Ru 1.40 2.31 -0.03; Ru 2.72 -0.02 -0.01; Ru -1.35 -2.37 -0.02; Ru -2.56 1.47 2.15; Ru -2.69 1.54 -2.13; Ru 2.72 1.54 -2.13; Ru 0.01 -3.14 -2.13; Ru -0.04 -3.19 2.13; Ru 2.84 1.47 2.15; Ru 0.01 -0.02 -4.26; Ta -0.31 0.52 4.41; Ru 1.31 3.84 2.12; Ru 1.36 3.88 -2.13; Ru -4.05 -0.79 -2.12; Ru -1.35 3.89 -2.13; Ru -2.77 -3.06 2.11; Ru -2.70 -3.13 -2.13; Ru 4.07 -0.80 -2.12; Ru 0.00 4.66 -0.02; Ru -4.09 -0.75 2.14; Ru 4.10 -0.86 2.13; Ru 0.04 -4.71 -0.03; Ru -1.42 3.97 2.11; Ta 0.31 -2.21 4.43; Ru -1.35 2.32 -4.27; Ru -2.70 -0.02 -4.27; Ru 1.36 2.32 -4.27; Ru 2.71 -0.02 -4.27; Ru -1.34 -2.36 -4.28; Ru 1.36 -2.36 -4.27; Ta 2.70 -0.83 4.42; Ta -2.71 -0.82 4.41; Ta 2.06 2.02 4.44; Ru 2.69 4.68 -0.02; Ru -2.69 -4.69 -0.02; Ta -0.76 3.33 4.44; Ta -3.35 2.02 4.44; Ru -1.30 -5.41 2.12; Ru -1.34 -5.48 -2.12; Ta -2.11 -3.70 4.43; Ru 0.01 4.67 -4.27; Ru 4.07 2.32 -4.27; Ru 0.01 -4.70 -4.27; Ru 0.01 1.54 -6.42; Ru -1.35 -0.79 -6.41; Ru 1.35 -0.80 -6.41; Ta 1.66 4.82 4.43; Ru 2.71 4.67 -4.27; Ru 5.41 -0.02 -4.26; Ta 1.22 -0.14 6.79; Ta -1.23 -1.52 6.79; Ru -2.70 1.54 -6.41; Ru 2.71 1.54 -6.42; Ru 0.01 -3.14 -6.41; Ta -1.78 1.28 6.80; Ru 1.35 7.02 -0.01; Ta 0.66 2.69 6.79; Ru -1.34 3.88 -6.41; Ta 1.77 -2.95 6.80; Ru 1.36 3.89 -6.41; Ru 4.06 -0.79 -6.41; Ru -2.69 -3.15 -6.41; Ru -4.05 -0.80 -6.41; Ta 3.63 1.28 6.80; Ta -4.19 -0.13 6.78; Ta -1.66 -6.49 4.41; Ta -0.69 -4.34 6.79; Ta -3.64 -2.95 6.80; Ru -0.01 -0.03 -8.53; Ru -1.34 -5.49 -6.42; Ta 0.13 5.51 6.78; Ru -1.34 2.31 -8.51; Ru 1.38 -2.37 -8.50; Ru 2.69 -0.01 -8.52; Ru -1.34 -2.35 -8.51; Ru 1.35 2.34 -8.52; Ru -2.72 -0.01 -8.52; Ta -0.29 0.59 9.13; Ta 0.27 -2.23 9.13; Ta -2.69 -0.83 9.11; Ta 2.72 -0.83 9.11; Ta 2.16 1.97 9.13; Ru 0.01 4.68 -8.51; Ru 4.07 2.31 -8.52; Ru 0.00 -4.69 -8.52; Ta -0.83 3.39 9.13; Ta -3.25 1.97 9.13; Ta -2.18 -3.63 9.13; Ru 2.74 4.66 -8.50; Ru 5.40 -0.03 -8.53; Ta 1.62 4.79 9.13; Ru 1.31 -0.85 -10.65; Ru 0.05 1.48 -10.68; Ru -1.45 -0.75 -10.69; Ru 0.05 -3.06 -10.65; Ru 2.68 1.59 -10.66; Ru -2.73 1.59 -10.66; Ta -1.64 -6.44 9.13; Ru -1.25 3.81 -10.63; Ru -2.60 -3.21 -10.63; Ru 3.96 -0.75 -10.69; Ru -4.10 -0.85 -10.65; Ru 1.40 3.97 -10.65; Ta 1.27 -0.11 11.50; Ta -1.14 -1.57 11.46; Ta -1.78 1.30 11.51; Ta 0.64 2.63 11.49; Ta 1.68 -2.88 11.49; Ru -1.30 -5.54 -10.68; Ta 3.63 1.30 11.51; Ta -4.14 -0.11 11.50; Ta -0.71 -4.40 11.49; Ta -3.73 -2.88 11.49; Ta 0.21 5.46 11.46"}, "run_times": ["relaxations with the learned potential PET-MAD, which propose the guest's sites, 2 runs (96 to 124 atoms): 116 to 166 s each on 16 vCPUs (AMD EPYC, Intel Xeon).", "r²SCAN relaxation, 13 runs (96 to 124 atoms): 79 to 969 s each on 8 vCPUs (AMD EPYC, AMD EPYC 9755, Intel Xeon).", "r²SCAN single point, with a search for lower electronic states, in the DFT code, 2 runs (96 atoms): 659 to 2,669 s each on 8 vCPUs (AMD EPYC, Intel Xeon).", "PBEsol stresses of the perfect crystal, for its lattice, in the DFT code (2 atoms): 13 s on 16 vCPUs (AMD EPYC).", "PBEsol single point, with a search for lower electronic states, in the DFT code, 2 runs (96 atoms): 295 to 605 s each on 8 vCPUs (AMD EPYC, Intel Xeon).", "RPBE stresses of the perfect crystal, for its lattice, in the DFT code (2 atoms): 13 s on 16 vCPUs (AMD EPYC).", "RPBE single point, with a search for lower electronic states, in the DFT code, 2 runs (96 atoms): 255 to 512 s each on 8 vCPUs (AMD EPYC, AMD EPYC 9755).", "r²SCAN single point, with a search for lower electronic states, in the DFT code, 8 runs (124 atoms): 829 to 1,562 s each on 16 vCPUs (AMD EPYC, AMD EPYC 9755, Intel Xeon, Intel Xeon 6975P-C).", "PBEsol single point, with a search for lower electronic states, in the DFT code, 2 runs (124 atoms): 380 to 766 s each on 16 vCPUs (AMD EPYC, AMD EPYC 9755).", "RPBE single point, with a search for lower electronic states, in the DFT code, 2 runs (124 atoms): 409 to 555 s each on 16 vCPUs (AMD EPYC, Intel Xeon 6975P-C)."]}